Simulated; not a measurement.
{"defect": "F in place of O", "place": "1.6 Å from the electrode's outer plane at interface 1", "stack": "monoclinic HfO₂(010) between TiN(001) electrodes with 7.5 more O per nm²", "series": ["F in place of O, in a stack of monoclinic HfO₂(010) between TiN(001) electrodes with 7.5 more O per nm², by its depth", "Impurities in place of O at interface 1, in a stack of monoclinic HfO₂(010) between TiN(001) electrodes with 7.5 more O per nm², by the element", "F in place of O at the interface, for monoclinic HfO₂ between electrodes, by the electrode"], "model": "The clean cell has 304 atoms and an area of 107 Å², with sides of 10.6 and 10.7 Å. It repeats the electrode and the oxide with no vacuum, so it's a shorted capacitor with two interfaces, whose outer planes of metal are 21.9 Å apart. The electrode is 5 atomic planes of rock-salt TiN(001). It's strained by +2.5% and −3.0% in the plane, to fit the oxide, which has r²SCAN's lattice. The oxide has 8 O atoms beyond its formula for each interface. From interface 1 to 2, its planes of 8 cations have 16, 16, 16, 16, 16, 16, 16 and 16 O atoms before, between and after them. The learned potential PET-MAD annealed its faces from 2200 K, with springs that kept the electrode whole and the layers from mixing. r²SCAN took the lowest of 3 such stacks, tried 14 local disturbances on it (none of the last round lowered it by over 0.06 eV), and relaxed its atoms and period. It is one model, and a real interface has many structures.", "method": "Plane-wave PAW DFT, with waves that fade out about a cutoff of 510 eV and end at 561, a shifted 2×2×1 k-mesh and 0.2 eV of Gaussian smearing, extrapolated to none. The meta-GGA r²SCAN relaxed all the atoms. The screened hybrid HSE06, the meta-GGA LAK and the GGA PBEsol are single points on its structures. Each functional's last run had a search for lower electronic states, and a free spin unless a note says otherwise. A hybrid gives the oxide the widest gap of these, and is the least suited to the metal. The learned potential PET-MAD relaxed 13 starts at this site. r²SCAN relaxed 3 of the resulting forms. Before r²SCAN's lowest form was chosen, another learned potential relaxed 64 distortions of the best so far, and r²SCAN relaxed 1 of the new forms that it gave. The lattice is the clean stack's. Every formation energy includes r²SCAN's step to a 4×4×1 mesh, which is −0.02 eV. The oxide's band edges are its bulk's in the same functional, lined up by the potential at its inner atoms. The cell is neutral, so any charge on the defect comes from the electrodes, whose Fermi level sets it. Every value is for this cell's 9.4 × 10¹³ defects per cm², with no correction to a lone defect. Inside the oxide that density favours smaller charges, lowers a positive defect's levels and raises a negative one's. No value has vibrations or temperature.", "known_errors": "Against 10 measured barriers for electrons, in stacks with stoichiometric interfaces, HSE06 was 1.34 eV off on average (42% of their size), mostly too low. That failed our check, as it did no better between like cases than predicting no change. Against 8 measured barriers for electrons, in stacks with oxidised interfaces, HSE06 was 0.80 eV off on average (25% of their size), mostly too low. That failed our check, as it did no better between like cases than predicting no change. A defect's shift of the barrier had the measured sign in 9 of 9 cases in HSE06, as a median over sites, though 7 of those medians were under 0.1 eV. No formation energy or size of a shift was checked. Where this model's barriers differ from a real gate's, a defect inside the oxide can take another charge there, and its energy differs by about its charge times that. In r²SCAN, doubling the cell's area (at one k-point) lowered the formation energies of charged defects inside the oxide by 0.07 to 0.21 eV in HfO₂ (four cases, averaging 3.5% of their mean size) and by 0.4 to 0.5 eV in SiO₂ (three, 23%). It moved two in amorphous Al₂O₃ by −0.1 and +0.7 eV, the second of which had rebuilt the small cell's glass, and two at an interface by up to 0.06 eV. A harder search, from other random starts, agreed within 0.02 eV in 22 of 23 sampled cases, and lowered one O vacancy in a glass by 1.4 eV (23%). Both used only PET-MAD. Further starts from another learned potential lowered 5 of 50 cases by over 0.1 eV, by a median of 0.4 eV (19%) and up to 4.8, and the method says whether this case had those. No search annealed, so a lower form can still be missed, above all in a glass.", "conventions": "A formation energy exchanges atoms with F₂ molecules and O₂ molecules. Edges and peaks count from the Fermi level, and the near atoms' places from the defect, with z rising through the oxide from interface 1 to 2. The barrier runs from the Fermi level to the oxide's conduction edge. The bands' shift fades towards a far electrode because the two are shorted. The barrier's shift follows that of the bands back to the nearer interface, and a positive one raises the electrode's effective work function. A peak is one in the density of Kohn–Sham states on the oxide's atoms near the defect, between −5 and +2.8 eV, and isn't a charge transition level. An orbital of both spins that lay wholly on those atoms would count as two states.", "the_site_in_the_clean_stack_in_r²SCAN": [{"atom": "O289", "bonds_angstrom": ["Ti 1.78", "Hf 1.96"], "bader_charge": -1.16}], "formation_energy_eV": {"HSE06": -1.12, "LAK": -1.17, "r²SCAN": -1.15, "PBEsol": -1.12}, "electron_barrier_of_the_clean_interface_eV": {"HSE06": 2.23, "LAK": 2.04, "r²SCAN": 1.93, "PBEsol": 1.67}, "shift_of_that_barrier_eV": {"HSE06": -0.09, "LAK": -0.08, "r²SCAN": -0.08, "PBEsol": -0.07}, "agreement_of_the_functionals": {"formation_energy": "the same sign in all, with a spread of 0.05 eV, or 4% of its mean size", "shift_of_the_barrier": "the same sign in all, with a spread of 0.02 eV, or 25% of its mean size"}, "relaxed_structure": {"r²SCAN": {"bonds_angstrom": {"F305": {"Ti115": 1.98, "Hf132": 2.02}}, "largest_move_of_a_host_atom_angstrom": {"within 5 Å": 0.21, "beyond": 0.06}, "near_atoms_angstrom": {"F305": [0.0, 0.0, 0.0], "Ti115": [-0.1, -0.32, -1.95], "Hf132": [0.25, -1.38, 1.46], "O140": [0.53, 0.41, 2.44], "O122": [-1.5, -2.03, 0.5], "N116": [0.23, 1.78, -1.93], "O128": [2.7, 0.41, 0.24], "O293": [-0.68, 2.69, 0.28], "N97": [1.96, -0.72, -1.91], "N117": [-2.1, 0.0, -1.94], "O290": [1.46, -2.51, 0.29], "Ti114": [2.18, 1.53, -1.39], "O127": [-2.93, 0.91, 0.08], "N98": [-0.39, -2.41, -1.89], "Ti119": [-1.9, 2.24, -1.04], "O296": [1.74, 2.64, 0.14], "Hf136": [2.08, 1.59, 1.84]}}}, "other_minima_without_the_electronic_search": {"r²SCAN": [{"eV_higher": 0.4, "bonded_to": "one Hf and one Ti"}]}, "electrons": {"HSE06": {"oxide_edges_nearest_the_defect_in_the_clean_stack_eV": {"valence": -3.45, "conduction": 2.23}, "those_edges_as_the_layer_of_defects_shifts_them_eV": {"valence": -3.52, "conduction": 2.16}, "peaks_that_it_adds_in_that_gap": "none found", "bader_electrons_gained_by_the_electrode": 0.35, "bader_charges": {"F305": -0.78, "Ti115": 2.07, "Hf132": 2.78}, "their_changes_from_the_clean_stack": {"Ti115": -0.06, "Hf132": 0.03}, "spin_on_the_near_atoms_muB": 0.0, "shift_of_the_oxide's_bands_eV_by_distance_from_that_interface": {"5 Å": -0.07, "8 Å": -0.06, "11 Å": -0.05, "14 Å": -0.04, "18 Å": -0.03}}, "LAK": {"oxide_edges_nearest_the_defect_in_the_clean_stack_eV": {"valence": -2.76, "conduction": 2.04}, "those_edges_as_the_layer_of_defects_shifts_them_eV": {"valence": -2.82, "conduction": 1.98}, "peaks_that_it_adds_in_that_gap": "none found", "bader_electrons_gained_by_the_electrode": 0.35, "bader_charges": {"F305": -0.78, "Ti115": 2.08, "Hf132": 2.78}, "their_changes_from_the_clean_stack": {"Ti115": -0.05, "Hf132": 0.03}, "spin_on_the_near_atoms_muB": 0.0, "shift_of_the_oxide's_bands_eV_by_distance_from_that_interface": {"5 Å": -0.06, "8 Å": -0.06, "11 Å": -0.05, "14 Å": -0.04, "18 Å": -0.02}}, "r²SCAN": {"oxide_edges_nearest_the_defect_in_the_clean_stack_eV": {"valence": -2.65, "conduction": 1.93}, "those_edges_as_the_layer_of_defects_shifts_them_eV": {"valence": -2.71, "conduction": 1.87}, "peaks_that_it_adds_in_that_gap": "none found", "bader_electrons_gained_by_the_electrode": 0.33, "bader_charges": {"F305": -0.77, "Ti115": 2.02, "Hf132": 2.73}, "their_changes_from_the_clean_stack": {"Ti115": -0.05, "Hf132": 0.03}, "spin_on_the_near_atoms_muB": 0.0, "shift_of_the_oxide's_bands_eV_by_distance_from_that_interface": {"5 Å": -0.06, "8 Å": -0.06, "11 Å": -0.05, "14 Å": -0.03, "18 Å": -0.02}}, "PBEsol": {"oxide_edges_nearest_the_defect_in_the_clean_stack_eV": {"valence": -2.3, "conduction": 1.67}, "those_edges_as_the_layer_of_defects_shifts_them_eV": {"valence": -2.35, "conduction": 1.62}, "peaks_that_it_adds_in_that_gap": "none found", "bader_electrons_gained_by_the_electrode": 0.31, "bader_charges": {"F305": -0.74, "Ti115": 1.91, "Hf132": 2.62}, "their_changes_from_the_clean_stack": {"Ti115": -0.05, "Hf132": 0.03}, "spin_on_the_near_atoms_muB": 0.0, "shift_of_the_oxide's_bands_eV_by_distance_from_that_interface": {"5 Å": -0.06, "8 Å": -0.05, "11 Å": -0.04, "14 Å": -0.03, "18 Å": -0.02}}}, "run_times": ["search of the defect's forms with the learned potential PET-MAD (304 atoms): 298 s on 16 vCPUs (AMD EPYC).", "relaxation with r²SCAN, 5 runs (304 atoms): 142 to 1,008 s each on 16 vCPUs (AMD EPYC, Intel Xeon).", "single point with r²SCAN, 4 runs (304 atoms): 328 to 1,349 s each on 32 vCPUs (AMD EPYC).", "relaxations with a learned potential, and not DFT (304 atoms): 13 s on one shared H100.", "single point with HSE06, 2 runs (304 atoms): 545 to 805 s each on one H200.", "single point with LAK, 2 runs (304 atoms): 719 to 1,272 s each on 32 vCPUs (AMD EPYC).", "single point with PBEsol, 2 runs (304 atoms): 434 to 1,649 s each on 32 vCPUs (AMD EPYC, Intel Xeon)."]}